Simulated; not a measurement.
{"material": "amorphous SiO₂/largely crystalline HfO₂ with an oxide layer of 75% La and 25% Dy", "family": "dipole layers between amorphous silica and largely crystalline hafnia", "design": {"dopant": "La", "codopant": "Dy", "share": 25}, "added_cations_1e14_per_cm2": {"Dy": 1.81, "La": 5.44}, "method": "Learned potentials made this structure. NEP89 quenched the two films, and PET-MAD relaxed them, and then, with every mass set to 25 u, melted the middle of the stack at 5000 K, held it at 3200 K for 4.5 ps, cooled it to 1400 K in 9 ps and then to 100 K, and relaxed it. r²SCAN in our DFT code at 500 eV (PAW, Γ point, dipole correction) then relaxed it for up to 12 steps, towards 0.12 eV/Å. Atoms tagged 0 stayed where the potentials put them, and those tagged 2 moved as one body. The undoped stacks' and crystalline oxides' values were calculated beforehand in our DFT code, with the same PAW files. A threshold shift is the vacuum step of a blank, which is the same stack with a layer of HfO₂, less this stack's. The learned potential is poor for open 4f shells, so it melted Y in place of Dy, and only the DFT relaxation tells the two apart. There Dy is trivalent, with its 4f electrons held in the core, so their levels are left out of the gap.", "check_against_measurements": "This method missed its check: for six elements, differences between mean shifts were 0.32 V off, where 0.25 was allowed and predicting no change gives 0.44. That supports a large change's direction, and not its size. The other quantities are unchecked. Measured with Dy alone, in other stacks: about −0.25 V from a 1 nm cap, of which an unknown share reached the interface (Van Elshocht et al., Journal of Vacuum Science and Technology B 27, 209, 2009).", "limits": "There is no silicon channel, gate metal or fixed charge, and the layer was put at the interface by hand. The potentials have no explicit long-range electrostatics. PET-MAD's energies favour large dipoles more than r²SCAN's do, so it probably exaggerates differences between layers. The slab's free faces can set its gap. The melt's height is fixed by an assumed volume for each oxide, which the added thickness mostly repeats.", "note": "This is one small glass. Its step scatters from glass to glass by 0.6 to 1.2 V, depending on the layer, so only the mean of many is a prediction. A state's shares are as our DFT code divides it among the atoms, and another division would give other shares.", "caution": "Some of these results are doubtful; see the notes after them.", "zero_of_the_shifts": "The blank only adds HfO₂ to HfO₂, which should shift nothing, yet its vacuum step lies 0.26 ± 0.05 V from that of the stack with no layer, for an unknown cause. So the zero of these shifts is unsure by about that much, and those from the blank were mostly more negative than the measured ones.", "threshold_shift_of_all_cells_V": {"mean": -0.62, "standard_error": 0.06, "cells": 127, "mean_from_the_stack_with_no_layer": -0.359}, "r2SCAN": {"vacuum_step_hafnia_less_silica_eV": -1.554, "slab_gap_eV": 3.998, "highest_filled_state_shares": {"O": 0.94, "Si": 0.0, "Hf": 0.02, "Dy": 0.01, "La": 0.02}, "lowest_empty_state_shares": {"O": 0.4, "Si": 0.0, "Hf": 0.6, "Dy": 0.0, "La": 0.0}, "threshold_shift_V": 0.14, "largest_force_left_eV_per_angstrom": 0.1, "dopants": {"Dy": {"effective_coordination_number": 5.01, "oxygen_bond_angstrom": 2.254, "share_of_its_oxygens_on_Si": 0.36, "share_of_its_oxygens_on_Hf": 0.45}, "La": {"effective_coordination_number": 5.27, "oxygen_bond_angstrom": 2.422, "share_of_its_oxygens_on_Si": 0.32, "share_of_its_oxygens_on_Hf": 0.56}}, "Si_O_Si_bridges": 42, "oxygens_on_one_Si": 12, "O_O_bonds": 0}, "structure_from_the_learned_potentials": {"cell_angstrom": [10.5, 10.5, 29.0], "elements": "O O O O O Si Si O Si Si Si O Si Si O O O Si O Si Si O O Si Si Si O O O O O Si O O O O O O O O Si O O O Si O O O O O O O O Si O O O Si Si O Si Si Si O Si O Si O O O O O Hf O O O Hf O Hf O O O O O O O Hf O O O Hf Hf O O O O Hf O O O O O O Hf Hf O Hf O Hf O O Hf O O Hf Hf O O Hf O Hf O Hf O Hf O Hf O O Hf O Hf O O Hf O O O O O O O Hf Hf Dy O O O La O La Dy La La O O La O O La O O O O", "tags": "10101100000011110010110100110001001100111010000101011100101101001011011021122222121211221221222121211111111222211122211221121112221212122121121111111111111111111111", "positions_angstrom": [[10.168, 7.29, 10.355], [6.463, 9.793, 5.005], [7.171, 8.107, 11.847], [7.145, 3.904, 5.386], [4.959, 6.88, 11.062], [9.393, 0.734, 8.799], [5.062, 9.721, 5.843], [4.737, 3.018, 5.929], [2.286, 0.317, 5.922], [1.471, 7.931, 7.191], [6.609, 5.971, 8.278], [3.157, 4.156, 7.659], [1.925, 5.661, 12.971], [0.246, 5.783, 10.569], [1.378, 8.28, 8.77], [3.21, 5.134, 12.135], [5.326, 6.929, 7.903], [5.747, 4.28, 6.12], [2.12, 7.261, 13.19], [3.699, 2.698, 7.118], [0.458, 8.682, 10.033], [4.815, 4.289, 10.179], [3.79, 0.089, 5.286], [4.687, 5.297, 11.474], [8.681, 3.822, 5.954], [6.807, 9.943, 8.272], [9.994, 9.95, 9.603], [2.433, 9.829, 13.654], [4.597, 8.189, 5.733], [6.177, 4.528, 7.671], [0.676, 4.201, 8.298], [4.308, 2.713, 9.864], [8.748, 3.639, 7.573], [8.982, 10.395, 5.066], [0.541, 5.481, 12.127], [7.0, 6.274, 9.799], [1.889, 9.407, 6.634], [8.011, 6.479, 7.557], [9.74, 2.161, 9.489], [7.727, 0.627, 8.91], [2.139, 4.274, 8.96], [4.516, 2.015, 8.337], [3.63, 7.439, 17.995], [9.978, 0.842, 7.282], [9.97, 1.032, 5.666], [5.452, 10.163, 7.382], [8.366, 7.775, 5.243], [2.655, 3.022, 9.888], [2.732, 6.909, 6.939], [1.312, 9.068, 11.353], [0.962, 0.732, 5.058], [4.222, 9.714, 15.515], [5.02, 1.784, 10.935], [1.406, 8.715, 12.964], [9.45, 2.54, 5.306], [2.49, 1.681, 6.796], [4.559, 0.934, 13.493], [7.912, 9.303, 5.584], [4.077, 9.964, 13.905], [6.368, 8.967, 9.565], [9.066, 6.73, 6.298], [6.389, 7.577, 10.568], [4.341, 6.862, 6.594], [4.889, 5.607, 5.689], [2.618, 6.906, 16.74], [9.337, 5.275, 5.616], [9.761, 3.665, 8.85], [10.483, 8.792, 13.67], [0.046, 7.358, 6.628], [1.756, 5.6, 9.857], [9.576, 4.745, 10.058], [7.828, 9.237, 7.218], [9.432, 9.494, 22.455], [4.074, 3.017, 15.453], [3.987, 2.505, 20.35], [0.045, 0.744, 22.176], [6.764, 7.743, 23.546], [5.612, 2.493, 23.985], [4.173, 2.492, 22.466], [2.804, 9.485, 23.928], [9.662, 6.047, 16.756], [0.36, 5.994, 23.991], [1.475, 5.775, 19.939], [5.613, 5.997, 23.985], [6.815, 2.498, 19.53], [9.232, 9.576, 20.343], [6.765, 4.244, 23.551], [2.803, 5.988, 23.939], [3.522, 9.453, 20.274], [0.046, 4.242, 22.179], [9.43, 2.494, 22.458], [2.74, 7.558, 19.897], [2.767, 0.742, 21.98], [5.293, 4.242, 22.17], [2.804, 2.484, 23.944], [3.716, 5.977, 15.963], [9.431, 5.994, 22.454], [1.0, 8.065, 18.966], [0.361, 2.491, 23.995], [9.238, 2.478, 20.38], [6.179, 7.12, 19.133], [9.771, 4.228, 18.638], [9.35, 2.946, 16.38], [8.26, 4.642, 16.185], [10.416, 6.238, 18.586], [4.99, 8.943, 13.087], [10.197, 9.577, 18.428], [5.294, 7.74, 22.16], [4.176, 5.99, 22.465], [2.77, 7.73, 21.98], [8.052, 2.497, 23.923], [7.752, 7.959, 19.892], [7.646, 8.962, 15.211], [4.012, 5.979, 20.337], [1.513, 7.739, 23.565], [1.511, 4.239, 23.571], [8.02, 4.244, 21.966], [6.769, 3.435, 15.506], [5.29, 5.955, 17.811], [8.02, 0.748, 21.966], [6.761, 0.744, 23.549], [8.925, 6.069, 20.216], [2.911, 0.874, 19.693], [8.052, 9.494, 23.916], [2.852, 4.239, 19.845], [1.592, 2.731, 19.417], [7.874, 0.852, 19.885], [2.768, 4.231, 21.987], [0.362, 9.491, 23.992], [4.177, 9.49, 22.457], [1.788, 8.101, 16.128], [1.513, 0.74, 23.567], [3.916, 0.686, 18.006], [0.048, 7.744, 22.171], [8.115, 4.088, 19.8], [5.613, 9.494, 23.979], [8.052, 5.997, 23.918], [1.267, 0.356, 18.561], [8.023, 7.741, 21.964], [6.796, 9.726, 19.42], [8.231, 5.945, 14.643], [5.291, 0.744, 22.164], [0.059, 2.431, 18.055], [2.586, 4.132, 16.001], [9.528, 7.817, 15.36], [7.276, 1.439, 13.366], [6.137, 6.891, 16.368], [1.644, 5.695, 17.316], [5.482, 2.482, 17.413], [1.497, 2.501, 16.643], [8.402, 0.846, 15.306], [5.587, 2.892, 13.761], [2.15, 0.013, 16.252], [6.319, 0.074, 11.879], [1.782, 4.796, 14.326], [9.163, 0.898, 18.323], [5.897, 9.194, 17.11], [3.936, 4.307, 18.074], [5.691, 4.89, 12.689], [6.345, 7.06, 13.934], [10.232, 9.812, 16.452], [8.958, 7.92, 18.29], [6.756, 0.725, 16.778], [7.024, 4.687, 18.008]]}, "structure_after_r2SCAN": {"cell_angstrom": [10.5, 10.5, 29.0], "elements": "O O O O O Si Si O Si Si Si O Si Si O O O Si O Si Si O O Si Si Si O O O O O Si O O O O O O O O Si O O O Si O O O O O O O O Si O O O Si Si O Si Si Si O Si O Si O O O O O Hf O O O Hf O Hf O O O O O O O Hf O O O Hf Hf O O O O Hf O O O O O O Hf Hf O Hf O Hf O O Hf O O Hf Hf O O Hf O Hf O Hf O Hf O Hf O O Hf O Hf O O Hf O O O O O O O Hf Hf Dy O O O La O La Dy La La O O La O O La O O O O", "tags": "10101100000011110010110100110001001100111010000101011100101101001011011021122222121211221221222121211111111222211122211221121112221212122121121111111111111111111111", "positions_angstrom": [[10.157, 7.344, 10.329], [6.463, 9.793, 5.005], [7.059, 8.19, 11.84], [7.145, 3.904, 5.386], [4.884, 6.959, 10.998], [9.374, 0.76, 8.788], [5.062, 9.721, 5.843], [4.737, 3.018, 5.929], [2.286, 0.317, 5.922], [1.471, 7.931, 7.191], [6.609, 5.971, 8.278], [3.157, 4.156, 7.659], [1.854, 5.836, 12.942], [0.225, 5.834, 10.529], [1.384, 8.293, 8.761], [3.145, 5.261, 12.137], [5.326, 6.929, 7.903], [5.747, 4.28, 6.12], [2.046, 7.436, 13.128], [3.699, 2.698, 7.118], [0.452, 8.73, 9.997], [4.725, 4.349, 10.14], [3.79, 0.089, 5.286], [4.592, 5.379, 11.407], [8.681, 3.822, 5.954], [6.807, 9.943, 8.272], [9.961, 9.967, 9.567], [2.344, 10.013, 13.593], [4.597, 8.189, 5.733], [6.177, 4.528, 7.671], [0.676, 4.201, 8.298], [4.28, 2.738, 9.852], [8.748, 3.639, 7.573], [8.982, 10.395, 5.066], [0.498, 5.558, 12.092], [6.971, 6.315, 9.806], [1.889, 9.407, 6.634], [8.011, 6.479, 7.557], [9.734, 2.18, 9.493], [7.712, 0.658, 8.874], [2.133, 4.286, 8.955], [4.516, 2.015, 8.337], [3.387, 7.933, 17.926], [9.978, 0.842, 7.282], [9.97, 1.032, 5.666], [5.452, 10.163, 7.382], [8.366, 7.775, 5.243], [2.626, 3.023, 9.879], [2.732, 6.909, 6.939], [1.325, 9.185, 11.273], [0.962, 0.732, 5.058], [4.011, 9.983, 15.591], [5.001, 1.843, 10.939], [1.344, 8.896, 12.895], [9.45, 2.54, 5.306], [2.49, 1.681, 6.796], [4.453, 1.104, 13.535], [7.912, 9.303, 5.584], [3.945, 10.145, 13.969], [6.344, 8.996, 9.544], [9.066, 6.73, 6.298], [6.337, 7.638, 10.532], [4.341, 6.862, 6.594], [4.889, 5.607, 5.689], [2.377, 7.366, 16.686], [9.337, 5.275, 5.616], [9.757, 3.68, 8.847], [10.388, 9.016, 13.509], [0.046, 7.358, 6.628], [1.742, 5.627, 9.831], [9.559, 4.787, 10.026], [7.828, 9.237, 7.218], [9.178, 10.078, 22.414], [3.861, 3.324, 15.501], [3.752, 3.101, 20.325], [-0.209, 1.329, 22.134], [6.51, 8.328, 23.505], [5.358, 3.078, 23.944], [3.919, 3.077, 22.425], [2.55, 10.07, 23.887], [9.41, 6.583, 16.77], [0.106, 6.579, 23.95], [1.273, 6.384, 19.931], [5.359, 6.582, 23.944], [6.596, 3.02, 19.58], [9.01, 10.14, 20.302], [6.51, 4.829, 23.51], [2.549, 6.573, 23.898], [3.284, 10.039, 20.242], [-0.208, 4.827, 22.138], [9.175, 3.079, 22.417], [2.537, 8.149, 19.832], [2.513, 1.327, 21.939], [5.039, 4.827, 22.128], [2.55, 3.069, 23.903], [3.531, 6.457, 15.941], [9.177, 6.579, 22.413], [0.793, 8.642, 18.903], [0.106, 3.076, 23.954], [9.035, 3.011, 20.33], [5.979, 7.737, 18.926], [9.603, 4.814, 18.722], [9.046, 3.588, 16.498], [7.921, 5.299, 16.166], [10.202, 6.794, 18.568], [4.922, 9.107, 13.235], [9.986, 10.142, 18.364], [5.04, 8.325, 22.119], [3.921, 6.575, 22.424], [2.516, 8.315, 21.938], [7.797, 3.082, 23.882], [7.516, 8.53, 19.83], [7.604, 9.493, 15.26], [3.817, 6.554, 20.282], [1.258, 8.324, 23.524], [1.257, 4.824, 23.53], [7.766, 4.828, 21.925], [6.561, 3.955, 15.437], [5.052, 6.438, 17.748], [7.766, 1.333, 21.925], [6.507, 1.329, 23.508], [8.676, 6.666, 20.181], [2.659, 1.473, 19.675], [7.797, 10.079, 23.875], [2.62, 4.825, 19.807], [1.377, 3.324, 19.385], [7.661, 1.386, 19.852], [2.514, 4.816, 21.946], [0.107, 10.076, 23.951], [3.923, 10.075, 22.416], [1.475, 8.506, 16.056], [1.259, 1.325, 23.526], [3.617, 1.32, 17.977], [-0.206, 8.329, 22.13], [7.894, 4.642, 19.778], [5.359, 10.078, 23.938], [7.798, 6.582, 23.877], [1.019, 0.932, 18.584], [7.768, 8.326, 21.922], [6.585, 10.29, 19.337], [8.185, 6.424, 14.521], [5.037, 1.329, 22.123], [-0.205, 3.001, 18.069], [2.441, 4.527, 16.063], [9.458, 8.311, 15.297], [7.138, 1.752, 13.403], [6.176, 6.962, 16.245], [1.432, 6.148, 17.309], [5.319, 2.958, 17.472], [1.218, 2.989, 16.63], [8.304, 1.476, 15.372], [5.399, 3.102, 13.807], [2.02, 0.568, 16.272], [6.275, 0.219, 12.019], [1.694, 5.057, 14.335], [8.913, 1.436, 18.245], [5.978, 9.567, 16.892], [3.723, 4.805, 18.02], [5.614, 4.991, 12.611], [6.159, 7.098, 13.794], [10.127, 10.409, 16.384], [8.718, 8.52, 18.226], [6.525, 1.231, 16.68], [6.752, 5.165, 18.09]]}, "notes_on_the_results": {"known_limit": "Where our DFT code holds a lanthanide's 4f shell in the core, it uses pslibrary's PAW files with an added f projector. That projector was set by agreement with VASP, so a repeat in VASP isn't wholly independent. "}, "run_times": ["melt and quench of 2 cells with the learned potential PET-MAD, 64 runs (164 atoms): 2,838 to 6,521 s each on 4 vCPUs (AMD EPYC, Intel Xeon).", "r²SCAN relaxation in our DFT code, 127 runs (164 atoms): 148 to 838 s each on 16 vCPUs (AMD EPYC, Intel Xeon).", "HSE06 single point in our DFT code, 4 runs (164 atoms): 502 to 893 s each on 16 vCPUs (AMD EPYC, Intel Xeon)."]}